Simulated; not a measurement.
{"material": "amorphous Si₀.₇In₀.₃O₁.₈₅ on 4H-SiC", "family": "amorphous insulators on GaN and silicon carbide", "design": {"channel": "4H-SiC", "host": "Si", "guest": "In", "share": 0.3, "nitrogen": 0}, "what": "one periodic stack of amorphous Si₀.₇In₀.₃O₁.₈₅ and 4H-SiC(0001), with two interfaces", "formula": "In12C120H24O86Si148", "method": "Quenched from the melt with the learned potential PET-MAD, and partly relaxed in r²SCAN with the channel's inner planes held. The barriers use this stack's line-up, HSE06 edges for the channel, and dielectric-dependent PBE0 edges for the vibrating glass. The channel is two mirrored halves, whose backs are capped with hydrogen and face each other across a gap.", "check_against_measurements": {"summary": "Barriers for holes were compared with 18 photoemission values from three groups, mostly of simple oxides on GaN. A change of insulator within one group's values was 0.63 eV off, against 1.03 eV for predicting no change, but among the metal oxides alone it was hardly better than predicting no change. Barriers for electrons failed the same check (1.6 eV off, no better than no change), and oxynitrides, the interface's own dipole and the other properties are unchecked.", "properties": {"barrier for holes": {"bar": "missed, with an error in a change of 0.63 eV, where 0.5 was allowed and predicting no change gives 1.03", "least_change_taken_as_resolved": "0.65 eV"}}, "failed": {"barrier for electrons": "an error in a change of 1.63 eV, against a bar of 0.50 and 1.60 for predicting no change"}}, "known_limit": "Against 12 measured cases on GaN and SiC, ten of this method's conduction edges were within about 0.8 eV, as often high as low. MgO's was about 3 eV too low, and that of an oxide of Al and Ti 1.5 eV too high. So a change in the barrier for electrons between insulators was no better than predicting none.", "caveats": ["By our own rule, a cell is partly crystallised if its cations' strongest Bragg peak is over half a perfect crystal's. Glassy ones have 0.15 to 0.4 of it, and some lie between.", "The hybrid's gaps of these glasses can miss those of real films by about 2 eV either way. Silica's is 9.9 eV against a measured 8.9 (Afanas'ev and Stesmans, 2000), and MgO's barriers on GaN are 2.3 eV for holes and 0.1 for electrons, against a measured 1.2 and 2.8 (Supardan and colleagues, 2019)."], "against_photoemission": "This very pair wasn't compared. In the check's SiO₂ on 4H-SiC, the insulator's conduction edge over the channel's valence edge is 0.13 eV above one group's measured value, and the barrier for holes is 0.88 eV above one group's measured value. This design may miss by another amount.", "quench_ps": 13.8, "partly_crystallised": false, "strongest_bragg_peak_of_the_cations": 0.196, "barriers_ev": {"electrons": 0.322, "holes": 2.918}, "r2scan_gap_at_one_k_point_ev": 1.636, "largest_force_left_ev_angstrom": 0.108, "structure_from_learned_potential": {"lattice_angstrom": [[9.228, 5.328, 0.0], [-9.228, 5.328, 0.0], [0.0, 0.0, 48.1]], "sites_fractional": [["Si", 0.9943, 0.5007, 0.568], ["Si", 0.1615, 0.8307, 0.5711], ["Si", 0.9945, 0.9958, 0.5699], ["Si", 0.1594, 0.3236, 0.5693], ["Si", 0.3245, 0.6574, 0.5707], ["Si", 0.3272, 0.1598, 0.5705], ["Si", 0.5002, 0.4977, 0.5706], ["Si", 0.6648, 0.8357, 0.5722], ["Si", 0.4993, 0.997, 0.5701], ["Si", 0.6658, 0.3325, 0.568], ["Si", 0.8299, 0.6644, 0.5693], ["Si", 0.8344, 0.1702, 0.5684], ["C", 0.1639, 0.6655, 0.557], ["C", 0.3314, 0.9967, 0.5574], ["C", 0.1637, 0.1615, 0.5565], ["C", 0.33, 0.4935, 0.5579], ["C", 0.4942, 0.8271, 0.5581], ["C", 0.4959, 0.3289, 0.5574], ["C", 0.6641, 0.6676, 0.5578], ["C", 0.8303, 0.0005, 0.5569], ["C", 0.6654, 0.1653, 0.5564], ["C", 0.8288, 0.4989, 0.5548], ["C", 0.9962, 0.8304, 0.5566], ["C", 1.0, 0.3353, 0.556], ["Si", 0.1666, 0.6671, 0.5176], ["Si", 0.3328, 0.9993, 0.5179], ["Si", 0.1663, 0.1656, 0.5174], ["Si", 0.333, 0.4989, 0.5179], ["Si", 0.4987, 0.8319, 0.5182], ["Si", 0.4989, 0.3324, 0.5176], ["Si", 0.6663, 0.6673, 0.518], ["Si", 0.8325, 0.9997, 0.5177], ["Si", 0.6664, 0.1663, 0.5172], ["Si", 0.8326, 0.5, 0.5165], ["Si", 0.9994, 0.8328, 0.5176], ["Si", 0.0001, 0.3337, 0.517], ["C", 0.1667, 0.5, 0.5044], ["C", 0.3333, 0.8333, 0.5044], ["C", 0.1667, 1.0, 0.5044], ["C", 0.3333, 0.3333, 0.5044], ["C", 0.5, 0.6667, 0.5044], ["C", 0.5, 0.1667, 0.5044], ["C", 0.6667, 0.5, 0.5044], ["C", 0.8333, 0.8333, 0.5044], ["C", 0.6667, 1.0, 0.5044], ["C", 0.8333, 0.3333, 0.5044], ["C", 0.0, 0.6667, 0.5044], ["C", 0.0, 0.1667, 0.5044], ["Si", 0.1667, 0.5, 0.465], ["Si", 0.3333, 0.8333, 0.465], ["Si", 0.1667, 1.0, 0.465], ["Si", 0.3333, 0.3333, 0.465], ["Si", 0.5, 0.6667, 0.465], ["Si", 0.5, 0.1667, 0.465], ["Si", 0.6667, 0.5, 0.465], ["Si", 0.8333, 0.8333, 0.465], ["Si", 0.6667, 1.0, 0.465], ["Si", 0.8333, 0.3333, 0.465], ["Si", 0.0, 0.6667, 0.465], ["Si", 0.0, 0.1667, 0.465], ["C", 0.1667, 0.6667, 0.4519], ["C", 0.3333, 0.0, 0.4519], ["C", 0.1667, 0.1667, 0.4519], ["C", 0.3333, 0.5, 0.4519], ["C", 0.5, 0.8333, 0.4519], ["C", 0.5, 0.3333, 0.4519], ["C", 0.6667, 0.6667, 0.4519], ["C", 0.8333, 0.0, 0.4519], ["C", 0.6667, 0.1667, 0.4519], ["C", 0.8333, 0.5, 0.4519], ["C", 0.0, 0.8333, 0.4519], ["C", 0.0, 0.3333, 0.4519], ["Si", 0.1667, 0.6667, 0.4127], ["Si", 0.3333, 0.0, 0.4127], ["Si", 0.1667, 0.1667, 0.4127], ["Si", 0.3333, 0.5, 0.4127], ["Si", 0.5, 0.8333, 0.4127], ["Si", 0.5, 0.3333, 0.4127], ["Si", 0.6667, 0.6667, 0.4127], ["Si", 0.8333, 0.0, 0.4127], ["Si", 0.6667, 0.1667, 0.4127], ["Si", 0.8333, 0.5, 0.4127], ["Si", 0.0, 0.8333, 0.4127], ["Si", 0.0, 0.3333, 0.4127], ["C", 1.0, 0.5, 0.3997], ["C", 0.1667, 0.8333, 0.3997], ["C", 0.0, 0.0, 0.3997], ["C", 0.1667, 0.3333, 0.3997], ["C", 0.3333, 0.6667, 0.3997], ["C", 0.3333, 0.1667, 0.3997], ["C", 0.5, 0.5, 0.3997], ["C", 0.6667, 0.8333, 0.3997], ["C", 0.5, 1.0, 0.3997], ["C", 0.6667, 0.3333, 0.3997], ["C", 0.8333, 0.6667, 0.3997], ["C", 0.8333, 0.1667, 0.3997], ["Si", 1.0, 0.5, 0.3603], ["Si", 0.1667, 0.8333, 0.3603], ["Si", 0.0, 0.0, 0.3603], ["Si", 0.1667, 0.3333, 0.3603], ["Si", 0.3333, 0.6667, 0.3603], ["Si", 0.3333, 0.1667, 0.3603], ["Si", 0.5, 0.5, 0.3603], ["Si", 0.6667, 0.8333, 0.3603], ["Si", 0.5, 1.0, 0.3603], ["Si", 0.6667, 0.3333, 0.3603], ["Si", 0.8333, 0.6667, 0.3603], ["Si", 0.8333, 0.1667, 0.3603], ["C", 0.1667, 0.6667, 0.3472], ["C", 0.3333, 0.0, 0.3472], ["C", 0.1667, 0.1667, 0.3472], ["C", 0.3333, 0.5, 0.3472], ["C", 0.5, 0.8333, 0.3472], ["C", 0.5, 0.3333, 0.3472], ["C", 0.6667, 0.6667, 0.3472], ["C", 0.8333, 0.0, 0.3472], ["C", 0.6667, 0.1667, 0.3472], ["C", 0.8333, 0.5, 0.3472], ["C", 0.0, 0.8333, 0.3472], ["C", 0.0, 0.3333, 0.3472], ["H", 0.1667, 0.6667, 0.325], ["H", 0.3333, 0.0, 0.325], ["H", 0.1667, 0.1667, 0.325], ["H", 0.3333, 0.5, 0.325], ["H", 0.5, 0.8333, 0.325], ["H", 0.5, 0.3333, 0.325], ["H", 0.6667, 0.6667, 0.325], ["H", 0.8333, 0.0, 0.325], ["H", 0.6667, 0.1667, 0.325], ["H", 0.8333, 0.5, 0.325], ["H", 0.0, 0.8333, 0.325], ["H", 0.0, 0.3333, 0.325], ["Si", 0.0044, 0.5073, 0.0025], ["Si", 0.1731, 0.8414, 0.0016], ["Si", 0.0011, 0.0019, 0.0005], ["Si", 0.1714, 0.3462, 0.9983], ["Si", 0.3378, 0.673, 0.0011], ["Si", 0.3381, 0.1716, 0.0004], ["Si", 0.5046, 0.504, 0.9961], ["Si", 0.6726, 0.8504, 0.9978], ["Si", 0.4992, 0.0036, 0.0015], ["Si", 0.675, 0.3369, 0.9976], ["Si", 0.8474, 0.6783, 0.9985], ["Si", 0.8427, 0.1731, 0.0012], ["C", 0.1716, 0.6739, 0.0144], ["C", 0.3365, 0.0067, 0.0152], ["C", 0.1694, 0.1749, 0.0109], ["C", 0.34, 0.5053, 0.0124], ["C", 0.5037, 0.8386, 0.013], ["C", 0.5074, 0.3394, 0.0112], ["C", 0.6729, 0.6761, 0.0089], ["C", 0.8377, 0.0052, 0.014], ["C", 0.6713, 0.1703, 0.0123], ["C", 0.8353, 0.5056, 0.0122], ["C", 0.0065, 0.84, 0.0143], ["C", 0.0054, 0.3399, 0.0139], ["Si", 0.1676, 0.6681, 0.053], ["Si", 0.3336, 0.0011, 0.0533], ["Si", 0.167, 0.1686, 0.0516], ["Si", 0.3347, 0.5004, 0.0518], ["Si", 0.5008, 0.8339, 0.0524], ["Si", 0.5018, 0.3348, 0.0514], ["Si", 0.6676, 0.6685, 0.0507], ["Si", 0.8336, 0.0002, 0.0526], ["Si", 0.6673, 0.1676, 0.0521], ["Si", 0.8328, 0.5009, 0.052], ["Si", 0.0008, 0.8342, 0.0528], ["Si", 0.0013, 0.3341, 0.0527], ["C", 0.1667, 0.5, 0.0653], ["C", 0.3333, 0.8333, 0.0653], ["C", 0.1667, 1.0, 0.0653], ["C", 0.3333, 0.3333, 0.0653], ["C", 0.5, 0.6667, 0.0653], ["C", 0.5, 0.1667, 0.0653], ["C", 0.6667, 0.5, 0.0653], ["C", 0.8333, 0.8333, 0.0653], ["C", 0.6667, 1.0, 0.0653], ["C", 0.8333, 0.3333, 0.0653], ["C", 0.0, 0.6667, 0.0653], ["C", 0.0, 0.1667, 0.0653], ["Si", 0.1667, 0.5, 0.1047], ["Si", 0.3333, 0.8333, 0.1047], ["Si", 0.1667, 1.0, 0.1047], ["Si", 0.3333, 0.3333, 0.1047], ["Si", 0.5, 0.6667, 0.1047], ["Si", 0.5, 0.1667, 0.1047], ["Si", 0.6667, 0.5, 0.1047], ["Si", 0.8333, 0.8333, 0.1047], ["Si", 0.6667, 1.0, 0.1047], ["Si", 0.8333, 0.3333, 0.1047], ["Si", 0.0, 0.6667, 0.1047], ["Si", 0.0, 0.1667, 0.1047], ["C", 0.1667, 0.6667, 0.1178], ["C", 0.3333, 0.0, 0.1178], ["C", 0.1667, 0.1667, 0.1178], ["C", 0.3333, 0.5, 0.1178], ["C", 0.5, 0.8333, 0.1178], ["C", 0.5, 0.3333, 0.1178], ["C", 0.6667, 0.6667, 0.1178], ["C", 0.8333, 0.0, 0.1178], ["C", 0.6667, 0.1667, 0.1178], ["C", 0.8333, 0.5, 0.1178], ["C", 0.0, 0.8333, 0.1178], ["C", 0.0, 0.3333, 0.1178], ["Si", 0.1667, 0.6667, 0.157], ["Si", 0.3333, 0.0, 0.157], ["Si", 0.1667, 0.1667, 0.157], ["Si", 0.3333, 0.5, 0.157], ["Si", 0.5, 0.8333, 0.157], ["Si", 0.5, 0.3333, 0.157], ["Si", 0.6667, 0.6667, 0.157], ["Si", 0.8333, 0.0, 0.157], ["Si", 0.6667, 0.1667, 0.157], ["Si", 0.8333, 0.5, 0.157], ["Si", 0.0, 0.8333, 0.157], ["Si", 0.0, 0.3333, 0.157], ["C", 1.0, 0.5, 0.17], ["C", 0.1667, 0.8333, 0.17], ["C", 0.0, 0.0, 0.17], ["C", 0.1667, 0.3333, 0.17], ["C", 0.3333, 0.6667, 0.17], ["C", 0.3333, 0.1667, 0.17], ["C", 0.5, 0.5, 0.17], ["C", 0.6667, 0.8333, 0.17], ["C", 0.5, 1.0, 0.17], ["C", 0.6667, 0.3333, 0.17], ["C", 0.8333, 0.6667, 0.17], ["C", 0.8333, 0.1667, 0.17], ["Si", 1.0, 0.5, 0.2094], ["Si", 0.1667, 0.8333, 0.2094], ["Si", 0.0, 0.0, 0.2094], ["Si", 0.1667, 0.3333, 0.2094], ["Si", 0.3333, 0.6667, 0.2094], ["Si", 0.3333, 0.1667, 0.2094], ["Si", 0.5, 0.5, 0.2094], ["Si", 0.6667, 0.8333, 0.2094], ["Si", 0.5, 1.0, 0.2094], ["Si", 0.6667, 0.3333, 0.2094], ["Si", 0.8333, 0.6667, 0.2094], ["Si", 0.8333, 0.1667, 0.2094], ["C", 0.1667, 0.6667, 0.2225], ["C", 0.3333, 0.0, 0.2225], ["C", 0.1667, 0.1667, 0.2225], ["C", 0.3333, 0.5, 0.2225], ["C", 0.5, 0.8333, 0.2225], ["C", 0.5, 0.3333, 0.2225], ["C", 0.6667, 0.6667, 0.2225], ["C", 0.8333, 0.0, 0.2225], ["C", 0.6667, 0.1667, 0.2225], ["C", 0.8333, 0.5, 0.2225], ["C", 0.0, 0.8333, 0.2225], ["C", 0.0, 0.3333, 0.2225], ["H", 0.1667, 0.6667, 0.2447], ["H", 0.3333, 0.0, 0.2447], ["H", 0.1667, 0.1667, 0.2447], ["H", 0.3333, 0.5, 0.2447], ["H", 0.5, 0.8333, 0.2447], ["H", 0.5, 0.3333, 0.2447], ["H", 0.6667, 0.6667, 0.2447], ["H", 0.8333, 0.0, 0.2447], ["H", 0.6667, 0.1667, 0.2447], ["H", 0.8333, 0.5, 0.2447], ["H", 0.0, 0.8333, 0.2447], ["H", 0.0, 0.3333, 0.2447], ["O", 0.5115, 0.7068, 0.8568], ["O", 0.5128, 0.8156, 0.6613], ["Si", 0.7723, 0.8755, 0.9039], ["O", 0.9154, 0.1213, 0.6475], ["Si", 0.6521, 0.0473, 0.8009], ["O", 0.6952, 0.3344, 0.9636], ["O", 0.85, 0.325, 0.8445], ["In", 0.2294, 0.9483, 0.6944], ["O", 0.1506, 0.5788, 0.9238], ["O", 0.8805, 0.1388, 0.7231], ["O", 0.2514, 0.4802, 0.7406], ["O", 0.1509, 0.8261, 0.6045], ["O", 0.848, 0.0346, 0.9191], ["Si", 0.9979, 0.517, 0.9083], ["O", 0.37, 0.4967, 0.7907], ["In", 0.0363, 0.0994, 0.7045], ["O", 0.6401, 0.1504, 0.6536], ["O", 0.0359, 0.5318, 0.8755], ["O", 0.8991, 0.3487, 0.6879], ["In", 0.697, 0.8828, 0.7425], ["O", 0.9888, 0.9955, 0.6033], ["In", 0.2119, 0.2253, 0.8613], ["O", 0.0162, 0.199, 0.8528], ["O", 0.6207, 0.5802, 0.8159], ["O", 0.0722, 0.3876, 0.8126], ["O", 0.4967, 0.711, 0.7539], ["O", 0.3873, 0.8148, 0.8751], ["Si", 0.546, 0.2599, 0.7813], ["O", 0.4093, 0.3692, 0.7242], ["O", 0.5109, 0.494, 0.6043], ["O", 0.8962, 0.7046, 0.9656], ["O", 0.3389, 0.1505, 0.9666], ["O", 0.6762, 0.899, 0.9648], ["O", 0.1318, 0.2967, 0.6032], ["Si", 0.872, 0.2818, 0.7191], ["O", 0.276, 0.2338, 0.9082], ["O", 0.8154, 0.1184, 0.8137], ["O", 0.7454, 0.501, 0.7142], ["O", 0.6605, 0.9994, 0.7702], ["O", 0.0118, 0.5879, 0.8222], ["Si", 0.9923, 0.2459, 0.6247], ["O", 0.1, 0.0054, 0.6702], ["In", 0.1219, 0.9662, 0.6294], ["Si", 0.1685, 0.5317, 0.9547], ["O", 0.2041, 0.0363, 0.8729], ["O", 0.1733, 0.3838, 0.9641], ["O", 0.4997, 0.4929, 0.9626], ["In", 0.0177, 0.5519, 0.6731], ["O", 0.828, 0.4913, 0.6491], ["Si", 0.7581, 0.0472, 0.9453], ["O", 0.5957, 0.1643, 0.7989], ["Si", 0.4536, 0.4497, 0.8129], ["O", 0.8192, 0.8564, 0.8733], ["Si", 0.4563, 0.7207, 0.8895], ["Si", 0.3598, 0.8197, 0.6666], ["O", 0.6511, 0.3435, 0.9101], ["In", 0.4328, 0.438, 0.9226], ["Si", 0.2238, 0.0555, 0.906], ["Si", 0.1456, 0.5635, 0.8097], ["O", 0.9683, 0.5007, 0.6018], ["O", 0.0272, 0.7325, 0.6902], ["In", 0.688, 0.6711, 0.8526], ["O", 0.2083, 0.08, 0.7251], ["In", 0.6938, 0.0089, 0.6327], ["O", 0.4045, 0.5784, 0.6944], ["Si", 0.7265, 0.2861, 0.933], ["O", 0.3342, 0.4658, 0.6427], ["Si", 0.4273, 0.7896, 0.8429], ["Si", 0.8259, 0.4962, 0.6158], ["Si", 0.3053, 0.4332, 0.7134], ["Si", 0.7651, 0.4078, 0.7395], ["Si", 0.5465, 0.6951, 0.6784], ["O", 0.1917, 0.8637, 0.9674], ["O", 0.8234, 0.6376, 0.6033], ["O", 0.9012, 0.9023, 0.731], ["O", 0.6982, 0.2458, 0.7235], ["O", 0.7931, 0.5237, 0.8619], ["O", 0.8963, 0.593, 0.9115], ["O", 0.5349, 0.9188, 0.8225], ["O", 0.6631, 0.1138, 0.9317], ["O", 0.4421, 0.1692, 0.6979], ["O", 0.2336, 0.6532, 0.6551], ["In", 0.4802, 0.1479, 0.6294], ["O", 0.4479, 0.1783, 0.7542], ["O", 0.802, 0.7818, 0.9269], ["O", 0.1697, 0.316, 0.6959], ["O", 0.8923, 0.3569, 0.9213], ["O", 0.8504, 0.1933, 0.6029], ["O", 0.9804, 0.9792, 0.9671], ["O", 0.3185, 0.6647, 0.9671], ["O", 0.2799, 0.665, 0.83], ["O", 0.8603, 0.174, 0.9675], ["O", 0.0224, 0.5149, 0.9691], ["O", 0.3451, 0.0252, 0.9212], ["Si", 0.3811, 0.2054, 0.7262], ["O", 0.5207, 0.0113, 0.6037], ["Si", 0.3451, 0.5882, 0.7661], ["O", 0.6014, 0.6212, 0.6553], ["Si", 0.9423, 0.2537, 0.8309], ["O", 0.601, 0.826, 0.9064], ["O", 0.0664, 0.4094, 0.6396], ["O", 0.5121, 0.3447, 0.6495], ["O", 0.3179, 0.1479, 0.6051], ["O", 0.6191, 0.5511, 0.8937], ["Si", 0.4904, 0.4753, 0.6377], ["In", 0.6559, 0.3093, 0.681], ["In", 0.8454, 0.7261, 0.7064], ["O", 0.2953, 0.6243, 0.6045], ["O", 0.3291, 0.826, 0.6987], ["O", 0.0782, 0.9351, 0.9227], ["O", 0.6822, 0.3484, 0.6028], ["O", 0.3311, 0.9403, 0.6512], ["O", 0.4716, 0.9961, 0.9679], ["O", 0.6814, 0.7847, 0.6989], ["Si", 0.2361, 0.5323, 0.6329], ["O", 0.9269, 0.4226, 0.741], ["O", 0.4565, 0.3086, 0.8004], ["Si", 0.948, 0.8478, 0.9451], ["O", 0.3657, 0.5663, 0.9036], ["Si", 0.3372, 0.0051, 0.9543], ["Si", 0.9243, 0.496, 0.8497], ["Si", 0.7399, 0.504, 0.8957], ["O", 0.6912, 0.4046, 0.7684], ["O", 0.373, 0.4, 0.8426], ["O", 0.2188, 0.6205, 0.7793], ["O", 0.6671, 0.8477, 0.6055]]}, "structure_after_r2scan": {"lattice_angstrom": [[9.228, 5.328, 0.0], [-9.228, 5.328, 0.0], [0.0, 0.0, 48.1]], "sites_fractional": [["Si", 0.9934, 0.4982, 0.5681], ["Si", 0.1611, 0.8288, 0.5709], ["Si", 0.9931, 0.9941, 0.5696], ["Si", 0.1586, 0.3221, 0.5691], ["Si", 0.3234, 0.6549, 0.5707], ["Si", 0.3261, 0.158, 0.5703], ["Si", 0.4989, 0.4952, 0.5705], ["Si", 0.6632, 0.8322, 0.5719], ["Si", 0.4981, 0.9943, 0.5697], ["Si", 0.6646, 0.3304, 0.5679], ["Si", 0.8291, 0.6621, 0.5694], ["Si", 0.8332, 0.1677, 0.5682], ["C", 0.163, 0.6633, 0.5571], ["C", 0.3307, 0.995, 0.5573], ["C", 0.1626, 0.16, 0.5564], ["C", 0.3293, 0.4917, 0.5579], ["C", 0.493, 0.8246, 0.558], ["C", 0.495, 0.3272, 0.5574], ["C", 0.6633, 0.6648, 0.5578], ["C", 0.8287, 0.9982, 0.5568], ["C", 0.6644, 0.1634, 0.5564], ["C", 0.8283, 0.497, 0.5549], ["C", 0.9953, 0.8287, 0.5567], ["C", 0.9988, 0.3334, 0.556], ["Si", 0.1664, 0.6667, 0.5176], ["Si", 0.3327, 0.9989, 0.5178], ["Si", 0.1663, 0.1654, 0.5174], ["Si", 0.3328, 0.4985, 0.5178], ["Si", 0.4983, 0.8313, 0.5181], ["Si", 0.4987, 0.332, 0.5176], ["Si", 0.6662, 0.6669, 0.518], ["Si", 0.8322, 0.9993, 0.5176], ["Si", 0.6663, 0.166, 0.5171], ["Si", 0.8325, 0.4998, 0.5165], ["Si", 0.9991, 0.8324, 0.5176], ["Si", 0.0, 0.3335, 0.5169], ["C", 0.1667, 0.5, 0.5044], ["C", 0.3333, 0.8333, 0.5044], ["C", 0.1667, 1.0, 0.5044], ["C", 0.3333, 0.3333, 0.5044], ["C", 0.5, 0.6667, 0.5044], ["C", 0.5, 0.1667, 0.5044], ["C", 0.6667, 0.5, 0.5044], ["C", 0.8333, 0.8333, 0.5044], ["C", 0.6667, 1.0, 0.5044], ["C", 0.8333, 0.3333, 0.5044], ["C", 0.0, 0.6667, 0.5044], ["C", 0.0, 0.1667, 0.5044], ["Si", 0.1667, 0.5, 0.465], ["Si", 0.3333, 0.8333, 0.465], ["Si", 0.1667, 1.0, 0.465], ["Si", 0.3333, 0.3333, 0.465], ["Si", 0.5, 0.6667, 0.465], ["Si", 0.5, 0.1667, 0.465], ["Si", 0.6667, 0.5, 0.465], ["Si", 0.8333, 0.8333, 0.465], ["Si", 0.6667, 1.0, 0.465], ["Si", 0.8333, 0.3333, 0.465], ["Si", 0.0, 0.6667, 0.465], ["Si", 0.0, 0.1667, 0.465], ["C", 0.1667, 0.6667, 0.4519], ["C", 0.3333, 0.0, 0.4519], ["C", 0.1667, 0.1667, 0.4519], ["C", 0.3333, 0.5, 0.4519], ["C", 0.5, 0.8333, 0.4519], ["C", 0.5, 0.3333, 0.4519], ["C", 0.6667, 0.6667, 0.4519], ["C", 0.8333, 0.0, 0.4519], ["C", 0.6667, 0.1667, 0.4519], ["C", 0.8333, 0.5, 0.4519], ["C", 0.0, 0.8333, 0.4519], ["C", 0.0, 0.3333, 0.4519], ["Si", 0.1667, 0.6667, 0.4127], ["Si", 0.3333, 0.0, 0.4127], ["Si", 0.1667, 0.1667, 0.4127], ["Si", 0.3333, 0.5, 0.4127], ["Si", 0.5, 0.8333, 0.4127], ["Si", 0.5, 0.3333, 0.4127], ["Si", 0.6667, 0.6667, 0.4127], ["Si", 0.8333, 0.0, 0.4127], ["Si", 0.6667, 0.1667, 0.4127], ["Si", 0.8333, 0.5, 0.4127], ["Si", 0.0, 0.8333, 0.4127], ["Si", 0.0, 0.3333, 0.4127], ["C", 1.0, 0.5, 0.3997], ["C", 0.1667, 0.8333, 0.3997], ["C", 0.0, 0.0, 0.3997], ["C", 0.1667, 0.3333, 0.3997], ["C", 0.3333, 0.6667, 0.3997], ["C", 0.3333, 0.1667, 0.3997], ["C", 0.5, 0.5, 0.3997], ["C", 0.6667, 0.8333, 0.3997], ["C", 0.5, 1.0, 0.3997], ["C", 0.6667, 0.3333, 0.3997], ["C", 0.8333, 0.6667, 0.3997], ["C", 0.8333, 0.1667, 0.3997], ["Si", 1.0, 0.5, 0.3603], ["Si", 0.1667, 0.8333, 0.3603], ["Si", 0.0, 0.0, 0.3603], ["Si", 0.1667, 0.3333, 0.3603], ["Si", 0.3333, 0.6667, 0.3603], ["Si", 0.3333, 0.1667, 0.3603], ["Si", 0.5, 0.5, 0.3603], ["Si", 0.6667, 0.8333, 0.3603], ["Si", 0.5, 1.0, 0.3603], ["Si", 0.6667, 0.3333, 0.3603], ["Si", 0.8333, 0.6667, 0.3603], ["Si", 0.8333, 0.1667, 0.3603], ["C", 0.1667, 0.6667, 0.3472], ["C", 0.3333, 0.0, 0.3472], ["C", 0.1667, 0.1667, 0.3472], ["C", 0.3333, 0.5, 0.3472], ["C", 0.5, 0.8333, 0.3472], ["C", 0.5, 0.3333, 0.3472], ["C", 0.6667, 0.6667, 0.3472], ["C", 0.8333, 0.0, 0.3472], ["C", 0.6667, 0.1667, 0.3472], ["C", 0.8333, 0.5, 0.3472], ["C", 0.0, 0.8333, 0.3472], ["C", 0.0, 0.3333, 0.3472], ["H", 0.1667, 0.6667, 0.325], ["H", 0.3333, 0.0, 0.325], ["H", 0.1667, 0.1667, 0.325], ["H", 0.3333, 0.5, 0.325], ["H", 0.5, 0.8333, 0.325], ["H", 0.5, 0.3333, 0.325], ["H", 0.6667, 0.6667, 0.325], ["H", 0.8333, 0.0, 0.325], ["H", 0.6667, 0.1667, 0.325], ["H", 0.8333, 0.5, 0.325], ["H", 0.0, 0.8333, 0.325], ["H", 0.0, 0.3333, 0.325], ["Si", 0.0033, 0.5054, 0.0025], ["Si", 0.1717, 0.8394, 0.0019], ["Si", 0.9994, 0.9996, 0.0005], ["Si", 0.1703, 0.344, 0.9985], ["Si", 0.3363, 0.6711, 0.0011], ["Si", 0.3369, 0.1698, 0.0004], ["Si", 0.5033, 0.5019, 0.9964], ["Si", 0.671, 0.8475, 0.9982], ["Si", 0.4983, 0.002, 0.0016], ["Si", 0.6736, 0.3345, 0.998], ["Si", 0.8456, 0.6757, 0.9987], ["Si", 0.8412, 0.1708, 0.0013], ["C", 0.1704, 0.6723, 0.0144], ["C", 0.3356, 0.0053, 0.0151], ["C", 0.1684, 0.1727, 0.0108], ["C", 0.3391, 0.5039, 0.0125], ["C", 0.5023, 0.8368, 0.013], ["C", 0.5062, 0.3373, 0.0112], ["C", 0.6717, 0.674, 0.009], ["C", 0.8368, 0.0035, 0.014], ["C", 0.6703, 0.1685, 0.0124], ["C", 0.8343, 0.5036, 0.0122], ["C", 0.0052, 0.8381, 0.0143], ["C", 0.004, 0.3379, 0.0139], ["Si", 0.1674, 0.6679, 0.053], ["Si", 0.3335, 0.0008, 0.0532], ["Si", 0.1667, 0.1681, 0.0516], ["Si", 0.3345, 0.5002, 0.0518], ["Si", 0.5005, 0.8335, 0.0523], ["Si", 0.5015, 0.3342, 0.0514], ["Si", 0.6673, 0.6682, 0.0507], ["Si", 0.8335, 0.9999, 0.0526], ["Si", 0.667, 0.1671, 0.0521], ["Si", 0.8327, 0.5005, 0.052], ["Si", 0.0007, 0.8339, 0.0528], ["Si", 0.001, 0.3337, 0.0526], ["C", 0.1667, 0.5, 0.0653], ["C", 0.3333, 0.8333, 0.0653], ["C", 0.1667, 1.0, 0.0653], ["C", 0.3333, 0.3333, 0.0653], ["C", 0.5, 0.6667, 0.0653], ["C", 0.5, 0.1667, 0.0653], ["C", 0.6667, 0.5, 0.0653], ["C", 0.8333, 0.8333, 0.0653], ["C", 0.6667, 1.0, 0.0653], ["C", 0.8333, 0.3333, 0.0653], ["C", 0.0, 0.6667, 0.0653], ["C", 0.0, 0.1667, 0.0653], ["Si", 0.1667, 0.5, 0.1047], ["Si", 0.3333, 0.8333, 0.1047], ["Si", 0.1667, 1.0, 0.1047], ["Si", 0.3333, 0.3333, 0.1047], ["Si", 0.5, 0.6667, 0.1047], ["Si", 0.5, 0.1667, 0.1047], ["Si", 0.6667, 0.5, 0.1047], ["Si", 0.8333, 0.8333, 0.1047], ["Si", 0.6667, 1.0, 0.1047], ["Si", 0.8333, 0.3333, 0.1047], ["Si", 0.0, 0.6667, 0.1047], ["Si", 0.0, 0.1667, 0.1047], ["C", 0.1667, 0.6667, 0.1178], ["C", 0.3333, 0.0, 0.1178], ["C", 0.1667, 0.1667, 0.1178], ["C", 0.3333, 0.5, 0.1178], ["C", 0.5, 0.8333, 0.1178], ["C", 0.5, 0.3333, 0.1178], ["C", 0.6667, 0.6667, 0.1178], ["C", 0.8333, 0.0, 0.1178], ["C", 0.6667, 0.1667, 0.1178], ["C", 0.8333, 0.5, 0.1178], ["C", 0.0, 0.8333, 0.1178], ["C", 0.0, 0.3333, 0.1178], ["Si", 0.1667, 0.6667, 0.157], ["Si", 0.3333, 0.0, 0.157], ["Si", 0.1667, 0.1667, 0.157], ["Si", 0.3333, 0.5, 0.157], ["Si", 0.5, 0.8333, 0.157], ["Si", 0.5, 0.3333, 0.157], ["Si", 0.6667, 0.6667, 0.157], ["Si", 0.8333, 0.0, 0.157], ["Si", 0.6667, 0.1667, 0.157], ["Si", 0.8333, 0.5, 0.157], ["Si", 0.0, 0.8333, 0.157], ["Si", 0.0, 0.3333, 0.157], ["C", 1.0, 0.5, 0.17], ["C", 0.1667, 0.8333, 0.17], ["C", 0.0, 0.0, 0.17], ["C", 0.1667, 0.3333, 0.17], ["C", 0.3333, 0.6667, 0.17], ["C", 0.3333, 0.1667, 0.17], ["C", 0.5, 0.5, 0.17], ["C", 0.6667, 0.8333, 0.17], ["C", 0.5, 1.0, 0.17], ["C", 0.6667, 0.3333, 0.17], ["C", 0.8333, 0.6667, 0.17], ["C", 0.8333, 0.1667, 0.17], ["Si", 1.0, 0.5, 0.2094], ["Si", 0.1667, 0.8333, 0.2094], ["Si", 0.0, 0.0, 0.2094], ["Si", 0.1667, 0.3333, 0.2094], ["Si", 0.3333, 0.6667, 0.2094], ["Si", 0.3333, 0.1667, 0.2094], ["Si", 0.5, 0.5, 0.2094], ["Si", 0.6667, 0.8333, 0.2094], ["Si", 0.5, 1.0, 0.2094], ["Si", 0.6667, 0.3333, 0.2094], ["Si", 0.8333, 0.6667, 0.2094], ["Si", 0.8333, 0.1667, 0.2094], ["C", 0.1667, 0.6667, 0.2225], ["C", 0.3333, 0.0, 0.2225], ["C", 0.1667, 0.1667, 0.2225], ["C", 0.3333, 0.5, 0.2225], ["C", 0.5, 0.8333, 0.2225], ["C", 0.5, 0.3333, 0.2225], ["C", 0.6667, 0.6667, 0.2225], ["C", 0.8333, 0.0, 0.2225], ["C", 0.6667, 0.1667, 0.2225], ["C", 0.8333, 0.5, 0.2225], ["C", 0.0, 0.8333, 0.2225], ["C", 0.0, 0.3333, 0.2225], ["H", 0.1667, 0.6667, 0.2447], ["H", 0.3333, 0.0, 0.2447], ["H", 0.1667, 0.1667, 0.2447], ["H", 0.3333, 0.5, 0.2447], ["H", 0.5, 0.8333, 0.2447], ["H", 0.5, 0.3333, 0.2447], ["H", 0.6667, 0.6667, 0.2447], ["H", 0.8333, 0.0, 0.2447], ["H", 0.6667, 0.1667, 0.2447], ["H", 0.8333, 0.5, 0.2447], ["H", 0.0, 0.8333, 0.2447], ["H", 0.0, 0.3333, 0.2447], ["O", 0.5072, 0.6928, 0.8569], ["O", 0.5104, 0.804, 0.6619], ["Si", 0.7671, 0.8674, 0.9042], ["O", 0.9142, 0.1139, 0.6472], ["Si", 0.6437, 0.0298, 0.8006], ["O", 0.693, 0.3296, 0.9638], ["O", 0.846, 0.3153, 0.8443], ["In", 0.2211, 0.9309, 0.694], ["O", 0.1479, 0.5732, 0.9237], ["O", 0.8625, 0.1109, 0.7203], ["O", 0.2483, 0.4688, 0.7409], ["O", 0.152, 0.8246, 0.6044], ["O", 0.8429, 0.027, 0.9192], ["Si", 0.9947, 0.5099, 0.9085], ["O", 0.3691, 0.4869, 0.7906], ["In", 0.029, 0.0825, 0.7034], ["O", 0.6344, 0.1387, 0.6532], ["O", 0.0313, 0.5206, 0.8757], ["O", 0.8861, 0.3308, 0.6871], ["In", 0.6944, 0.8698, 0.7417], ["O", 0.9855, 0.995, 0.603], ["In", 0.2077, 0.2163, 0.8617], ["O", 0.0124, 0.1898, 0.8524], ["O", 0.618, 0.5687, 0.8164], ["O", 0.0624, 0.3724, 0.8113], ["O", 0.4928, 0.7014, 0.7539], ["O", 0.3816, 0.8009, 0.8745], ["Si", 0.5377, 0.2428, 0.7809], ["O", 0.4009, 0.3551, 0.7234], ["O", 0.5092, 0.4895, 0.6043], ["O", 0.8936, 0.6994, 0.9658], ["O", 0.3376, 0.1479, 0.9664], ["O", 0.6743, 0.8948, 0.965], ["O", 0.1309, 0.2957, 0.6032], ["Si", 0.8588, 0.2576, 0.7177], ["O", 0.2716, 0.2252, 0.908], ["O", 0.8051, 0.1049, 0.8143], ["O", 0.7404, 0.4837, 0.715], ["O", 0.6626, 0.9879, 0.7698], ["O", 0.0095, 0.5771, 0.8222], ["Si", 0.9899, 0.2385, 0.6243], ["O", 0.0929, 0.9899, 0.6697], ["In", 0.1167, 0.962, 0.6284], ["Si", 0.1676, 0.5282, 0.9547], ["O", 0.199, 0.0266, 0.8729], ["O", 0.1723, 0.3807, 0.9641], ["O", 0.4974, 0.4897, 0.9628], ["In", 0.0118, 0.5345, 0.6725], ["O", 0.8234, 0.4834, 0.649], ["Si", 0.7562, 0.042, 0.9456], ["O", 0.5799, 0.1405, 0.7981], ["Si", 0.4515, 0.4383, 0.8129], ["O", 0.8144, 0.8487, 0.8735], ["Si", 0.451, 0.7086, 0.8895], ["Si", 0.3577, 0.8086, 0.6669], ["O", 0.6467, 0.335, 0.9106], ["In", 0.4288, 0.4289, 0.9234], ["Si", 0.2189, 0.0463, 0.906], ["Si", 0.14, 0.5489, 0.8095], ["O", 0.9671, 0.4965, 0.602], ["O", 0.0212, 0.7136, 0.6906], ["In", 0.6866, 0.6617, 0.8531], ["O", 0.2007, 0.0655, 0.7242], ["In", 0.6916, 0.0025, 0.6317], ["O", 0.3963, 0.5643, 0.6942], ["Si", 0.7234, 0.2793, 0.9336], ["O", 0.3296, 0.4552, 0.6425], ["Si", 0.4211, 0.772, 0.8426], ["Si", 0.8238, 0.4918, 0.6157], ["Si", 0.2972, 0.4199, 0.7134], ["Si", 0.7589, 0.3858, 0.7395], ["Si", 0.5404, 0.6809, 0.6786], ["O", 0.1899, 0.8612, 0.9675], ["O", 0.8237, 0.635, 0.6036], ["O", 0.8972, 0.8842, 0.7312], ["O", 0.6873, 0.225, 0.7229], ["O", 0.7895, 0.513, 0.8619], ["O", 0.8924, 0.5852, 0.9113], ["O", 0.5265, 0.8985, 0.8215], ["O", 0.6609, 0.1076, 0.9317], ["O", 0.4354, 0.1564, 0.6973], ["O", 0.2318, 0.6426, 0.6553], ["In", 0.4738, 0.1362, 0.6288], ["O", 0.4394, 0.1663, 0.7536], ["O", 0.7985, 0.7751, 0.9271], ["O", 0.1571, 0.3026, 0.6969], ["O", 0.8891, 0.3506, 0.9216], ["O", 0.8482, 0.1883, 0.6029], ["O", 0.977, 0.974, 0.967], ["O", 0.3166, 0.6619, 0.9671], ["O", 0.2745, 0.6446, 0.8301], ["O", 0.8582, 0.1702, 0.9675], ["O", 0.0221, 0.5123, 0.969], ["O", 0.3408, 0.0177, 0.9212], ["Si", 0.3729, 0.1914, 0.7254], ["O", 0.5181, 0.0046, 0.6035], ["Si", 0.3421, 0.5772, 0.7662], ["O", 0.5963, 0.6078, 0.6556], ["Si", 0.935, 0.2413, 0.8306], ["O", 0.5952, 0.8155, 0.9064], ["O", 0.0631, 0.4011, 0.6398], ["O", 0.5055, 0.333, 0.6491], ["O", 0.3145, 0.1445, 0.605], ["O", 0.6148, 0.541, 0.8936], ["Si", 0.4857, 0.4649, 0.6373], ["In", 0.6478, 0.2961, 0.6804], ["In", 0.8401, 0.7073, 0.7069], ["O", 0.2937, 0.6194, 0.6046], ["O", 0.3265, 0.8146, 0.6991], ["O", 0.0735, 0.927, 0.9227], ["O", 0.6805, 0.3447, 0.6027], ["O", 0.3295, 0.9293, 0.6517], ["O", 0.4702, 0.9941, 0.968], ["O", 0.6744, 0.7652, 0.6996], ["Si", 0.2334, 0.5238, 0.6325], ["O", 0.9181, 0.3942, 0.7405], ["O", 0.4537, 0.2974, 0.8001], ["Si", 0.9446, 0.842, 0.9454], ["O", 0.3603, 0.5548, 0.9039], ["Si", 0.3351, 0.0017, 0.9545], ["Si", 0.921, 0.4862, 0.8498], ["Si", 0.7358, 0.4943, 0.8957], ["O", 0.688, 0.3833, 0.7687], ["O", 0.3692, 0.3874, 0.8424], ["O", 0.2159, 0.6095, 0.7795], ["O", 0.6642, 0.8401, 0.6054]]}, "definitions": "The barrier for holes is the channel's valence edge less the insulator's, and that for electrons is the insulator's conduction edge less the channel's. By our own rule, the glass's valence edge passes over one filled level for every 20 anions, which in oxides usually puts it 0.2 to 0.7 eV under the highest, and with nitrogen can put it further. Its conduction edge passes over up to as many empty levels that are spread over fewer than ten atoms.", "run_times": ["r²SCAN and HSE06 on the channel's crystal (8 atoms): 8 s on 16 vCPUs (Intel Xeon).", "melt, quench and vibrations of the glass with PET-MAD, 6 runs (114 atoms): 982 to 2,433 s each on 4 vCPUs (AMD EPYC, Intel Xeon).", "r²SCAN relaxation of the glass in the DFT code, 6 runs (114 atoms): 169 to 871 s each on 16 vCPUs (AMD EPYC).", "levels of the glass in the DFT code, once with HSE06 and twice with dielectric-dependent PBE0, 6 runs (114 atoms): 224 to 429 s each on 16 vCPUs (AMD EPYC, Intel Xeon).", "melt and quench of the insulator on the channel with PET-MAD, 10 runs (294 atoms): 911 to 2,021 s each on 16 vCPUs (AMD EPYC, Intel Xeon).", "r²SCAN relaxation of the stack in the DFT code, 10 runs (390 atoms): 237 to 1,287 s each on 16 vCPUs (AMD EPYC, Intel Xeon)."]}